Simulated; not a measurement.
{"formula": "Y2O3", "space_group": "Pnma", "property": "Seebeck coefficient against doping and temperature", "of": {"carriers": "electrons"}, "method": {"name": "Boltzmann equation at a constant relaxation time, on HSE06's bands with spin–orbit coupling, as our own script fitted them to its levels and r²SCAN's", "program": "The DFT code and BoltzTraP2 26.3.1", "known_error": "In our only tests with gaps over 1 eV in r²SCAN, on three oxides and TiCoSb, whose gaps reach 2.2 eV, it fell short of all 14 measured coefficients, typically by a third. Our checks add no k-points between the lines that a note describes, so a value can occasionally be off by several times what they show, above all where many bands cross near an edge, as in a supercell."}, "notes": ["Each mass is that of one parabolic band with as many electrons and the same conductivity or Seebeck coefficient.", "The values without an axis are for grains of all orientations side by side.", "While one sign of carrier conducts, the coefficient depends on how the relaxation time changes with energy, and not on its length. The second set of values has scattering in proportion to the density of states, which in doped crystals missed measurements by more, nearly always falling short, and sometimes had the wrong sign.", "The highest power factor is sought among the dopings of 10¹⁷ to 10²¹ per cm³ that give the coefficient the carriers' own sign, and leave the Fermi level within 0.5 eV of the gap.", "Doping only moves the Fermi level in the static crystal's bands, which is crude at 10²¹ per cm³. Phonon drag and polarons are left out, and whether the crystal can be so doped or so heated isn't calculated.", "The remaining notes are on the crystal's structure and ground state.", "The gap in r²SCAN is typically 20 to 30% too narrow, by our tests."], "caution": "The crystal's structure or ground state is in some doubt; see the notes after the results.", "structure": {"cell": {"a": 5.975, "b": 3.315, "c": 12.926}, "sites": [["Y", "4c", 0.1822, 0.25, 0.198], ["Y", "4c", 0.2594, 0.25, 0.9492], ["O", "4c", 0.0255, 0.25, 0.3916], ["O", "4c", 0.1287, 0.25, 0.7806], ["O", "4c", 0.3614, 0.25, 0.5631]], "relaxed_in": "r²SCAN", "starting_structure": "a calculated one from the Materials Cloud three-dimensional crystals database, as copied in the data set Massive Atomic Diversity"}, "values": {"net_doping_per_cm3": [1e+18, 1e+19, 1e+20, 1e+21], "seebeck_coefficient_microvolt_per_K": {"300 K": [-438, -245, -87, -20], "600 K": [-529, -332, -151, -40], "900 K": [-582, -384, -196, -58]}, "seebeck_coefficient_with_scattering_by_density_of_states_microvolt_per_K": {"300 K": [-393, -202, -59, -6], "600 K": [-481, -285, -111, -13], "900 K": [-532, -335, -150, -20]}, "seebeck_coefficient_by_axis_microvolt_per_K": {"a": {"300 K": [-438, -245, -87, -19], "600 K": [-528, -332, -150, -37], "900 K": [-581, -383, -194, -52]}, "b": {"300 K": [-439, -246, -88, -22], "600 K": [-531, -334, -153, -45], "900 K": [-586, -388, -200, -66]}, "c": {"300 K": [-437, -244, -86, null], "600 K": [-527, -331, -150, null], "900 K": [-580, -382, -193, null]}}, "conductivity_over_relaxation_time_1e18_per_ohm_m_s": {"300 K": [0.043, 0.42, 4.1, 33], "600 K": [0.041, 0.41, 4.0, 33], "900 K": [0.04, 0.4, 3.9, 32]}, "conductivity_over_relaxation_time_by_axis_1e18_per_ohm_m_s": {"a": {"300 K": [0.043, 0.43, 4.2, 33], "600 K": [0.042, 0.42, 4.1, 32], "900 K": [0.041, 0.4, 3.9, 31]}, "b": {"300 K": [0.042, 0.42, 4.1, 36], "600 K": [0.041, 0.41, 4.0, 36], "900 K": [0.04, 0.4, 4.0, 35]}, "c": {"300 K": [0.043, 0.42, 4.1, null], "600 K": [0.041, 0.41, 3.9, null], "900 K": [0.039, 0.39, 3.8, null]}}, "fermi_level_above_the_conduction_band_bottom_eV": {"300 K": [-0.07, 0.0, 0.11, 0.5], "600 K": [-0.19, -0.07, 0.09, 0.49], "900 K": [-0.33, -0.15, 0.06, 0.48]}, "conductivity_mass_in_electron_masses": {"300 K": [0.66, 0.66, 0.69, 0.85], "600 K": [0.68, 0.68, 0.7, 0.86], "900 K": [0.71, 0.71, 0.72, 0.88]}, "seebeck_mass_in_electron_masses": {"300 K": [0.65, 0.65, 0.66, 0.67], "600 K": [0.66, 0.66, 0.66, 0.66], "900 K": [0.66, 0.66, 0.67, 0.65]}, "highest_power_factor_over_relaxation_time_1e10_W_per_m_K2_s": {"300 K": 3.3, "600 K": 9.3, "900 K": 16}, "doping_at_that_power_factor_per_cm3": {"300 K": 5e+19, "600 K": 1e+20, "900 K": 2e+20}, "seebeck_coefficient_at_that_power_factor_microvolt_per_K": {"300 K": -129, "600 K": -133, "900 K": -141}, "gap_of_these_bands_eV": 4.26}, "ground_state": {"method": "r²SCAN", "program": "dft", "energy_above_hull_meV_per_atom": 101, "magnetic_order": "none"}, "notes_on_the_results": {"notes": ["The bands are r²SCAN's, corrected by a fit to HSE06's own levels at 38 k-points. Near the edges the fit misses a point that is left out of it by about 3 meV, on average.", "The bands have a gap of 4.26 eV, against a gap of 3.29 eV in r²SCAN with spin–orbit coupling.", "The sums count the calculated bands' states within 1.2 eV of the band edges, with BoltzTraP2's limit on the Fermi function's argument (fd._FD_XMAX) set to 60. For the second set, our script finds the mean squared velocity at each energy in bins of 0.005 meV, on up to eight randomly shifted k-meshes.", "BoltzTraP2 interpolated the bands from 747 k-points that symmetry leaves distinct, and misses further points near the edges by about 1 meV. The crystal's lattice planes lie up to 12.9 Å apart, so each k-point near a band edge was put on a line of 16 across the zone, at right angles to those planes. As a check, the sums were repeated with lines of half as many, and with a Fourier series that is smoother from one line to the next, each time with other random shifts. That changes the given tables of Seebeck coefficients and conductivities by 3% or less, with a coefficient's size taken as at least 86 μV/K and at most 500. Any that it changes by over 5%, or doesn't give, is null, as is an axis's coefficient wherever its conductivity is. So is any mass or power factor that rests on one, or itself changes by over 10%, or whose best doping isn't settled.", "The remaining notes are on the crystal's structure and ground state.", "The crystal lies 101 meV per atom above another structure of this formula, a measured one (COD 1513300) in space group Ia-3."]}, "run_times": {"this_property": ["r²SCAN+SOC single point with band energies, 13 runs (20 atoms, 36 k-points): from 11 s (bands at 8 k-points) to 4.0 min (bands at 85 k-points) on 16 vCPUs, summing to 11 min.", "Gaussian-process model of a hybrid's correction to the bands, 3 runs: 1 to 2 s each on 4 vCPUs, summing to 5 s.", "HSE06+SOC single point with band energies, 3 runs (20 atoms, 18 k-points, light settings): from 2.5 min to 3.4 min (both of those: bands at 9 k-points) on 16 vCPUs (AMD EPYC), summing to 8.6 min.", "BoltzTraP2, band interpolation and Boltzmann transport, 3 runs (20 atoms, 15 bands): from 23 s (407 irreducible k-points) to 31 s (747 irreducible k-points) on 4 vCPUs (AMD EPYC), summing to 84 s.", "Together these used 5.4 vCPU-hours."]}}